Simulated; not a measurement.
{"formula": "Ba2YInTe5", "space_group": "Cmc2_1", "property": "large polarons", "method": {"name": "r²SCAN+rVV10, by Fröhlich's model and Feynman's solution of it, from the band masses, the Born charges and the vibrations at Γ, with the response to a field in r²SCAN", "program": "dft", "known_error": "In our tests on six simple semiconductors and halides, the electrons' coupling lay within 20% of the value that follows from measurements in five (listed by Devreese, arXiv:cond-mat/0004497) and was half of it in CuCl (whose measured phonon we took from memory), and holes, edges of d or f bands and compounds of Pb, Bi or Po weren't tested."}, "notes": ["Spin–orbit coupling is left out. Where an edge is made of the levels of In or Te, other than s levels, it can change that carrier's mass severalfold, and the other values change with the mass.", "Masses are in electron masses, at the polar phonons' energy from each band edge, and α is the Fröhlich coupling. The model leaves out short-range forces, which can trap a carrier whatever its α.", "The remaining notes are on the crystal's structure and ground state.", "Without spin–orbit coupling, a narrow gap in r²SCAN+rVV10 of a compound of Sb, Te, Hg or Tl can be too wide as well as too narrow.", "With spin–orbit coupling a gap in r²SCAN+rVV10 is usually too narrow, so it needn't be nearer the real one than the gap without."], "caution": "Some of these results are doubtful; see the notes after them.", "values": {"electron_frohlich_coupling": 0.911, "electron_polaron_binding_meV": 15, "electron_polaron_mass_m_e": 0.28, "hole_frohlich_coupling": 1.51, "hole_polaron_binding_meV": 26, "hole_polaron_mass_m_e": 0.9, "mean_longitudinal_polar_phonon_meV": 17}, "structure": {"cell": {"a": 4.545, "b": 20.228, "c": 14.189}, "sites": [["Ba", "4a", 0, 0.1191, 0], ["Ba", "4a", 0, 0.1304, 0.3663], ["Y", "4a", 0, 0.2088, 0.6642], ["In", "4a", 0, 0.444, 0.249], ["Te", "4a", 0, 0.049, 0.6316], ["Te", "4a", 0, 0.2922, 0.0207], ["Te", "4a", 0, 0.3097, 0.3174], ["Te", "4a", 0, 0.3563, 0.681], ["Te", "4a", 0, 0.4956, 0.921]], "relaxed_in": "r²SCAN+rVV10", "starting_structure": "a measured one from the Crystallography Open Database"}, "ground_state": {"method": "r²SCAN+rVV10", "program": "dft", "energy_above_hull_meV_per_atom": 0, "magnetic_order": "none"}, "notes_on_the_results": {"notes": ["ε∞ is 7.56 and ε₀ is 14.1, and 1/ε∞ − 1/ε₀, as a mean over directions, is 0.0613. The longitudinal polar modes that screen most lie between 8 and 24 meV. One mean stands for them only roughly.", "Electrons, at Γ: the conductivity mass is 0.23, and α uses ⟨√m⟩² = 0.25. Summed over the polar modes, α is 0.91, and with a mean phonon of 17 meV the length √(ħ/2mω) is 30.0 Å. The polaron is bound by 15.4 meV, and its mass is 0.28. With the band's anisotropy, the coupling adds to the polaron's mass, to first order, as α = 1.01 would in a round band. By direction and band, the masses run from about 0.14 to 0.69 or more, so one mass stands for them only roughly.", "Holes, at Γ: the conductivity mass is 0.61, and α uses ⟨√m⟩² = 0.72. Summed over the polar modes, α is 1.51, and with a mean phonon of 17 meV the length √(ħ/2mω) is 17.8 Å. The polaron is bound by 25.6 meV, and its mass is 0.90. With the band's anisotropy, the coupling adds to the polaron's mass, to first order, as α = 2.10 would in a round band. By direction and band, the masses run from about 0.19 to 1.7 or more, so one mass stands for them only roughly.", "Each band within 0.12 eV of an edge is calculated out to 0.4 Å⁻¹ from it, and interpolated smoothly between the calculated directions. The conductivity mass is from the carriers' mean squared speed in those bands, by Boltzmann's weights. Their kT is set to two fifths of the phonons' energy, so that a parabolic band's current would be carried at that energy.", "For the coupling and the range of masses, a band is taken as a parabola in each direction, which understates α and the polaron's mass where it flattens further out. Where it doesn't reach the phonons' energy, the parabola is fitted where it comes nearest to that, and is rough. In the coupling, a split-off band counts by its Boltzmann factor at 300 K, or is left out if it's over 0.04 eV away and flat in some direction. A polaron's mass is the conductivity mass times the factor that Feynman's whole solution gives for the ellipsoid that best fits its band.", "With so narrow a calculated gap, ε∞ and a light band's mass can be far off, and the polarons' values with them."]}, "run_times": {"this_property": ["r²SCAN+rVV10 finite-difference Γ-point phonons with their ground state (18 atoms, 40 k-points): 9.2 min on 16 vCPUs (Intel Xeon).", "r²SCAN DFPT permittivity and Born charges with their ground state (18 atoms, 40 k-points, 360-point k-mesh for the density and further k-points of its own for the field's response): 3.8 min on 16 vCPUs (AMD EPYC).", "r²SCAN+rVV10 single point with band energies (18 atoms, 20 k-points, bands at 56 k-points): 48 s on 16 vCPUs (Intel Xeon).", "r²SCAN+rVV10 single point with band energies, 2 runs (18 atoms, 20 k-points): 28 s (bands at 4 k-points) and 33 s (bands at 7 k-points) on 4 vCPUs (AMD EPYC).", "Together these used 3.7 vCPU-hours."]}}